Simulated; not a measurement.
{"formula": "NbNiPd2", "space_group": "Pmmn", "property": "electric field gradients and quadrupole couplings", "method": {"name": "r²SCAN", "program": "our DFT code", "known_error": "In our tests on 74 crystals, 83 quadrupole couplings of various elements lay typically 10% from the measured ones, and within 25% four times in five, though small ones can be far off."}, "notes": ["The gradients are for atoms at rest. Vzz is the tensor's principal value of largest size. A coupling is the size of eQVzz/h, for the isotope's tabulated quadrupole moment Q (Stone, IAEA, INDC(NDS)-0833, 2021).", "The gradient at Pd is what is left of large parts that cancel. In our repeats of gradients over 0.3 × 10²¹ V/m² that passed our other checks, our DFT code's and VASP's sizes differed by over a quarter at 3 of 36 sites of Pd and 12 of 55 of Pt.", "The gradient at Ni is less sure than the known error says. In our repeats of gradients over 0.3 × 10²¹ V/m² that passed our other checks, our DFT code's and VASP's sizes differed by over a quarter at 17 of 48 sites of Ni and 12 of 44 of Ir, against 4% of all others."], "caution": "Some of these results are doubtful; see the notes after them.", "values": {"sites": {"Nb": {"Vzz_1e21_V_per_m2": 4.66, "asymmetry": 0.27, "Vzz_axis": "along b (towards a neighbouring Ni)", "isotope": "93Nb", "quadrupole_coupling_size_MHz": 36.0, "highest_NQR_line_MHz": 5.97}, "Ni": {"Vzz_1e21_V_per_m2": 5.45, "asymmetry": 0.55, "isotope": "61Ni", "quadrupole_coupling_size_MHz": 21.3, "highest_NQR_line_MHz": 11.2}, "Pd": {"Vzz_1e21_V_per_m2": -1.89, "asymmetry": 0.52, "isotope": "105Pd", "quadrupole_coupling_size_MHz": 30.2, "highest_NQR_line_MHz": 8.63}}}, "structure": {"origin_choice": 2, "cell": {"a": 4.436, "b": 5.36, "c": 4.807}, "sites": [["Nb", "2a", 0.25, 0.25, 0.1431], ["Ni", "2b", 0.25, 0.75, 0.1591], ["Pd", "4e", 0.25, 0, 0.6651]], "relaxed_in": "r²SCAN", "starting_structure": "a calculated one from the Alexandria database"}, "ground_state": {"method": "r²SCAN", "program": "our DFT code", "energy_above_hull_meV_per_atom": 36, "magnetic_order": "none"}, "notes_on_the_results": {"notes": ["By Löwdin's projections, Nb's d orbitals hold 4.22 electrons, and dxy + dx²−y² − (dxz + dyz)/2 − dz² is +0.09, with z along the axis of Vzz. These counts move charge from anions to cations, so they compare only between sites with like neighbours, and to about 0.03 electron. A positive imbalance makes Vzz more positive, but uneven p orbitals, which aren't counted, often outweigh it.", "At Ni and Pd, a coarser mesh of k-points may change the gradient by up to a quarter, or by 0.04 × 10²¹ V/m² where it is small."]}, "run_times": {"this_property": ["Our DFT code, r²SCAN single point with electric field gradients, 2 runs (8 atoms): 16 s (1,620 k-points) and 17 s (3,432 k-points) on 16 vCPUs (AMD EPYC).", "Our DFT code, r²SCAN single point (8 atoms, 784 k-points): 42 s on 4 vCPUs (AMD EPYC).", "Together these used 12 vCPU-minutes."]}}